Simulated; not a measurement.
{"formula": "C4H6ClLiN2", "space_group": "Pca2_1", "property": "lattice thermal conductivity", "of": {"temperature_K": 300}, "method": {"name": "the phonons' Boltzmann equation with three-phonon, four-phonon and isotope scattering, and wave-like tunnelling between branches, on forces from r²SCAN+rVV10", "program": "The DFT code, phono3py 4.13 and FourPhonon 1.3, with our own scripts for the force constants", "known_error": "In our tests near 300 K, some in PBEsol, crystals that were too anharmonic for this method or had imaginary modes came out at 0.3 to 4 times the measured value."}, "notes": ["An element's sites are numbered in the order in which the structure lists them.", "Wavevectors q are in the reciprocal axes of the conventional cell.", "The remaining notes are on the crystal's structure and ground state.", "The gap in r²SCAN+rVV10 is typically 20 to 30% too narrow, by our tests."], "caution": "Some of these results are doubtful; see the notes after them.", "structure": {"cell": {"a": 7.314, "b": 12.558, "c": 7.405}, "sites": [["Li", "4a", 0.0927, 0.2463, 0], ["C", "4a", 0.0432, 0.8801, 0.0411], ["C", "4a", 0.0481, 0.9942, 0.0242], ["C", "4a", 0.0826, 0.5476, 0.0289], ["C", "4a", 0.2288, 0.6219, -0.0008], ["N", "4a", 0.0535, 0.0856, 1.0103], ["N", "4a", 0.1517, 0.6804, 0.4777], ["H", "4a", -0.0303, 0.5884, 0.097], ["H", "4a", 0.0009, 0.8435, 0.9137], ["H", "4a", 0.0552, 0.1436, 0.6446], ["H", "4a", 0.0343, 0.5173, 0.8995], ["H", "4a", 0.1321, 0.4806, 0.1101], ["H", "4a", 0.1786, 0.8507, 0.0776], ["Cl", "4a", 0.22, 0.3035, 0.2688]], "relaxed_in": "r²SCAN+rVV10", "starting_structure": "a measured one from the Crystallography Open Database"}, "values": {"conductivity_W_per_m_K": null}, "ground_state": {"method": "r²SCAN+rVV10", "program": "dft", "energy_above_hull_meV_per_atom": 210, "magnetic_order": "none"}, "notes_on_the_results": {"notes": ["The conductivity isn't settled, since at 300 K the calculated widths of its phonons are on average 94.5% of their frequencies, counting none as over 100%, and we trust this perturbation theory only up to 8%. Without four-phonon scattering, whose calculated rates are unsure once they are so high, the mean width would be 12.6%. The fitted force constants give no imaginary phonon.", "Much of the heat would pass by tunnelling between modes, which this method overestimates in a crystal of weakly bound layers, chains or molecules. The solution itself came to 3.81 W/(m K), as a mean over directions. That and the figures below may be far off, and count as no values. In our tests, crystals that were too anharmonic mostly came out at 0.4 to 0.9 times their measured conductivities, but CuI at 4 times. The force constants were fitted to the forces in 70 randomly displaced supercells, with Born charges found by perturbation theory with r²SCAN.", "By direction, the solution came to 4.08 W/(m K) along a, 3.89 along b and 3.47 along c. The lowest isn't settled, since much of it is tunnelling between modes, which this method overestimates across weakly bound layers or chains. The middle principal value, 3.89, may be too high, since 100% of it is tunnelling between modes, which this method overestimates across weakly bound chains or molecules.", "The heat capacity is 1.71 MJ/(m³ K). In displacements as large as classical thermal motion's, the cubic forces are 19% of the harmonic ones. The strongest bonds set that figure, which says little of a loosely held atom. Over all the modes, most of which carry little heat, the phonons' widths are on average 94.5% of their frequencies, and would be 12.6% without four-phonon scattering. Four-phonon collisions make 97% of the scattering of those that carry the heat.", "Half of the heat is carried by phonons below 54 cm⁻¹, and nine tenths below 438, in a spectrum that reaches 3126 and whose widest gap runs from 1450 to 2316. Half is carried by free paths of over 0.01 nm, in modes that hold 1.6% of the heat capacity. Half is carried by phonons that are faster than 0.99 km/s, and half by those that live longer than 0.01 ps. These medians follow whichever modes still carry the heat, so more scattering can raise them.", "By frequency, in steps of 50 cm⁻¹ from zero, the shares of the heat are 49, 4, 2, 2, 1, 0, 0, 5 and 32%, with 5% above 450. By branch, counted from the lowest at each wavevector, the first 6 carry 28, 16, 1, 1, 1 and 1%, and the other 162 together 52%.", "These are the 8 modes with the largest shares of the heat on this mesh of 75 wavevectors, each with its number of equivalent wavevectors, its frequency, speed and lifetime, and their joint share: branch 1 at q = (0, 0, 1/5), ×2, 12 cm⁻¹, 1.4 km/s, 0.05 ps, 8.8%; branch 2 at q = (1/5, 1/3, 0), ×4, 21 cm⁻¹, 1.6 km/s, 0.01 ps, 4.8%; branch 87 at q = (1/5, 1/3, 1/5), ×8, 437 cm⁻¹, 0.75 km/s, 0.04 ps, 3.8%; branch 1 at q = (0, 1/3, 1/5), ×4, 22 cm⁻¹, 1.7 km/s, 0.01 ps, 3.7%; branch 2 at q = (1/5, 0, 0), ×2, 20 cm⁻¹, 2.3 km/s, 0.01 ps, 3.7%; branch 1 at q = (1/5, 0, 0), ×2, 13 cm⁻¹, 1.4 km/s, 0.01 ps, 3.2%; branch 1 at q = (1/5, 1/3, 1/5), ×8, 23 cm⁻¹, 1.2 km/s, 0.00 ps, 2.3%; branch 1 at q = (2/5, 0, 0), ×2, 26 cm⁻¹, 1.3 km/s, 0.02 ps, 2.2%. The modes nearest Γ also stand for the longer waves that the mesh misses, so their shares, and those of the lowest frequencies, depend on the mesh. The four-phonon rates are sampled at random, so the lifetime and share of a mode that is scattered mostly that way can be far off.", "It would be 3% higher without four-phonon scattering, the same with one isotope of each element, and the same by relaxation times, which treat every collision as resisting the flow. Tunnelling between modes gives 100% of it, or 3.8 W/(m K), which is left out of the shares of the heat above. In grains of 100 nm, whose walls scatter every phonon, it is 3.81 W/(m K), or 100% as much. That includes 3.8 W/(m K) of tunnelling, which was calculated again with the walls' scattering added to the modes' widths. Of the heat in those grains, tunnelling aside, half is carried below 54 cm⁻¹ and nine tenths below 438, and the lowest three branches carry 46%. Tunnelling isn't calculated again for the mean values without four-phonon scattering and with one isotope of each element, but is held at 3.8 W/(m K).", "By the fitted force constants, the lowest optical mode at Γ is 20 cm⁻¹, with 44% of its kinetic energy on N (32% on N2 and 12% on N1), 31% on Cl and 14% on C; and the lowest mode of the waves that double the cell, at q = (0, 1/2, 0), is 17 cm⁻¹, moving the atoms mostly along c, with 31% of its kinetic energy on N (23% on N2), 29% on Cl and 28% on C (15% on C4 and 10% on C3). Under 40 cm⁻¹ the fit can be off by tens of cm⁻¹, and can hide a weak instability. A mode can be low because its atoms are heavy, so these shares needn't show which atom is held most loosely.", "At 300 K its phonons are strongly damped. Heat then also shifts their frequencies, which is left out, and can change the value by a third or more. The widths and the four-phonon share may be too high, and the conductivity too low, since the crystal has stiff bonds, with phonons up to 3126 cm⁻¹, and where such bonds swing, as in a molecular ion, this method can overstate four-phonon scattering. Hydrogen's zero-point motion is large, and its effect on the force constants is left out. In our test, r²SCAN gave LiH 1.5 times its measured conductivity, and NaH 3 times a pressed pellet's.", "In its harmonic spectrum, by frozen waves, a mode at Γ or on the zone's boundary is too soft, beside the calculation's noise, to be sure of its frequency or that it's real.", "The remaining notes are on the crystal's structure and ground state.", "Its volume ends 8% smaller than in the measured structure from which it began. The calculation leaves out thermal and zero-point expansion."]}, "run_times": {"this_property": ["Drawing of randomly displaced supercells: 10 s on 4 vCPUs (AMD EPYC).", "r²SCAN+rVV10 single point, 74 runs: from 5 s (168 atoms, 2 k-points) to 51 s (280 atoms, 2 k-points) on 16 vCPUs, summing to 21 min.", "r²SCAN DFPT permittivity and Born charges with their ground state (56 atoms, 18 k-points, further k-points of its own for the field's response): 45 s on 16 vCPUs (Intel Xeon).", "phono3py and FourPhonon, phonon Boltzmann transport with three-phonon scattering and randomly sampled four-phonon processes, after a fit of force constants to given forces (56 atoms, 75 three-phonon q-points): 20 min on 32 vCPUs (AMD EPYC).", "Together these used 16 vCPU-hours."]}}